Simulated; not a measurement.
{"formula": "AgZn2In", "space_group": "Cm", "property": "plasma frequency and Fermi velocity", "method": {"name": "r²SCAN", "program": "The DFT code and BoltzTraP2 26.3.1", "known_error": "In our tests on 28 metals, its plasma frequencies missed the measured ones by 13% in the median and were mostly too high, most of all in the magnets Fe and FeSn, at 1.7 and 2.6 times the measured."}, "notes": ["BoltzTraP2 interpolated the bands from 2071 irreducible k-points. The sums over the Fermi surface are at 300 K, without spin–orbit coupling. The plasma frequency is Drude's, unscreened. All electrons are taken to have one mean free path λ, which isn't calculated. Correlations that make electrons heavier are left out."], "values": {"plasma_frequency_eV": 8.4, "rms_fermi_velocity_1e5_m_per_s": 13.5, "resistivity_times_mean_free_path_1e-16_ohm_m2": 9.77, "lowest_plasma_frequency_eV": 6.5, "highest_plasma_frequency_eV": 9.24, "resistivity_times_mean_free_path_along_best_axis_1e-16_ohm_m2": 8.34, "resistivity_times_mean_free_path_along_worst_axis_1e-16_ohm_m2": 14.4}, "structure": {"cell": {"a": 8.886, "b": 3.649, "c": 4.582, "beta": 103.43}, "sites": [["Ag", "2a", 0, 0, 0], ["Zn", "2a", 0.2572, 0, 0.7802], ["Zn", "2a", 0.5127, 0, 0.5597], ["In", "2a", 0.7546, 0, 0.2846]], "relaxed_in": "r²SCAN", "starting_structure": "a calculated one from the Alexandria database"}, "ground_state": {"method": "r²SCAN", "program": "dft", "energy_above_hull_meV_per_atom": 106, "magnetic_order": "none"}, "notes_on_the_results": {"notes": ["The plasma frequency is 9.24 eV along b, 9.18 at 21° from the normal to the ab plane and 6.50 at 3° from [10−1], with a root mean square of 8.40. On their own k-mesh, these sums have 0.27 states per eV and atom at the Fermi level.", "The resistivity times λ is 8.34 × 10⁻¹⁶ Ω m² along b, 8.49 at 22° from the normal to the ab plane and 14.4 at 3° from [10−1], with a harmonic mean of 9.77."]}, "run_times": {"this_property": ["r²SCAN single point with band energies, 3 runs (4 atoms, 672 k-points): from 34 s (bands at 320 k-points) to 42 s (bands at 295 k-points) on 4 vCPUs (Intel Xeon), summing to 1.9 min.", "r²SCAN single point with band energies, 3 runs (4 atoms, 672 k-points): from 10 s (bands at 768 k-points) to 10 s (bands at 1,035 k-points) on 16 vCPUs (AMD EPYC), summing to 30 s.", "BoltzTraP2, band interpolation and Boltzmann transport, 3 runs (4 atoms, 4 bands): from 8 s (295 irreducible k-points) to 22 s (2,071 irreducible k-points) on 4 vCPUs (Intel Xeon), summing to 40 s.", "Together these used 18 vCPU-minutes."]}}